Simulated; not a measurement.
{"property": "hyperfine couplings of a paramagnetic defect, as ESR and ENDOR would see them", "host": "zinc-blende GaAs", "formula": "GaAs", "defect": "Ag on a site of Ga", "symbol": "Ag_Ga", "charge": 0, "spin_S": "1", "method": "Every coupling is calculated by DFT, and not measured, in the plane-wave PAW program VASP 6.6.1 (a patched build), with the tensors as in Szász, Hornos, Marsman and Gali (Phys. Rev. B 88, 075202). Each is under its method's name: the screened hybrid HSE06; DD-PBE0, an unscreened hybrid with a share of 1/ε∞ = 0.086 of exact exchange (with ε∞ from r²SCAN in our DFT code); the meta-GGA r²SCAN; or the GGA PBEsol. With less exact exchange a trapped carrier tends to spread further. The cell has 216 sites, on r²SCAN's lattice from our DFT code, with one mean-value k-point, a cutoff of 400 eV and the PAW files Ag_sv_GW, As_GW and Ga_GW. The starting structure and the spin came from an earlier search over sites, shapes and spins, in r²SCAN and HSE06 in our DFT code. HSE06 relaxed it at that spin, aiming at forces under 0.05 eV/Å. Each method was then made self-consistent at that one structure and spin, from HSE06's orbitals. To show the one k-point's error, which is probably smaller in the hybrids, PBEsol was also run on a 2×2×2 Monkhorst–Pack mesh. The contact term includes VASP's perturbative term for the core's polarisation at Ag, which VASP finds with a GGA's potential in every method. It leaves out the frozen core's polarisation at As and Ga. No quadrupole coupling is given for Ga, as the field gradient there depends too much on the PAW file or on spin–orbit coupling. No zero-field splitting is given, since this method can't give one for spins on heavier atoms or on separate anions. The calculation is scalar-relativistic, with no spin–orbit coupling, and so has no g shift and no orbital term. It has no vibrations either. Nuclear spins, moments and abundances are from EasySpin's table, after Stone (IAEA INDC(NDS)-0658 and 0650).", "lab_check": "For transition-metal guests' own nuclei, the method missed its check against 28 measured couplings: HSE06's median error in a coupling's size was 39%, with 8 within 30%. DD-PBE0's was 39%, r²SCAN's 51% and PBEsol's 48%. Even the 16 d³ and d⁵ ions of V to Fe, which have little orbital moment, were all too small in size in HSE06, by 30 to 57%. The 5 d⁷ and d⁸ ions of Co, Ni and Cu, whose orbital term is left out, were all too large, by 15 to 216%. For nuclei other than transition-metal guests' own, the method passed its check against 73 measured couplings of 45 centres: HSE06's median error in a coupling's size was 7%, with 65 within 30%. DD-PBE0's was 7%, r²SCAN's 10% and PBEsol's 19%. HSE06's median error in 16 measured quadrupole couplings' sizes was 8%, and 58 of 71 centres had the point group of their source's model. Signs weren't checked, and many of the measured values were read from abstracts or from others' tables. Another 8 measured centres have no finished calculation.", "known_error": "In tests in HSE06 on a few centres, the largest coupling of the atom with the most spin changed by up to 7% in a cell twice as large (5 centres, in SiC, AlN, Si₃N₄ and HfO₂), by up to 3% with a higher cutoff and finer grids (9 centres), and by under 1% when relaxed further (10). In the first two of those tests, weaker couplings changed by up to 11% and 6%. All of those were at the Γ point. For five more centres in smaller cells of InGaZnO₄, In₂O₃ and ZnO, three of them at a mean-value point, the higher cutoff and finer grids changed none by over 4%. In narrower gaps the spin reaches further, and the errors are larger: for Se⁺ in Si, in PBEsol, 512 sites on a mesh changed the nearest Si's coupling by about 20%, and a weaker one by over a factor of two. Each PAW file was tested on a few small radicals or free ions, against all-electron X2C in PySCF in the same functional, with the coupling's operator by our own code. Each isotope below has VASP's error in a for the worst test with s-like spin, and for the worst with pure p or d spin, whose a comes from polarisation alone, where there was such a test. Those errors are percentages of the all-electron HSE06 value, and a positive one lies on the side away from zero. With p or d spin, much of r²SCAN's and PBEsol's difference from HSE06 in a is this error in the core's treatment, so b and the atoms' spins compare the functionals more fairly. The field gradients weren't tested in that way. Quadrupole couplings of B, Zn, Ga, Ge and In may be somewhat off. Searching 47 defects again, with three times the random moves, found a state that was over 0.1 eV lower at 5 of their 154 stable charges (3%), all in oxides.", "definitions": "Couplings are for H = S·A·I, with the state's whole spin S, and include the sign of the isotope's magnetic moment. The isotropic part a is the contact term. The axial part b is half of the dipolar principal value of largest size, so an axial tensor has a + 2b along its axis and a − b across it. At g = 2, 28.0 MHz splits a line by 1 mT. Vzz is the electric field gradient's principal value of largest size, and η is |Vxx − Vyy|/|Vzz|. In the methods other than HSE06, b and Vzz are from the principal values whose axes lie nearest to HSE06's. An atom's spin is the net spin, in electrons, of all the space that is nearer to it than to any other atom, so a vacancy's is shared among its neighbours. The parts by angular momentum are those within its PAW sphere, which misses much of a diffuse orbital and can take in some of a neighbour's. Places are in Å from the defect's middle. They and the axes are in the Cartesian frame of the primitive cell below. A small v is a vacancy.", "notes": ["In PBEsol the largest coupling of the atom with the most spin differs between the one k-point and the mesh by 24% of the larger, so the other methods' values may be rough too.", "Spin lies in the d shell of Ag. Except in high-spin d⁵ and octahedral d³, the missing orbital term can change its couplings by up to a factor of three, or even their sign."], "structure_in_HSE06": {"in_words": "One Ag lies on a 4-fold site of Ga, with 4 As at 2.50 to 2.55 Å.", "atoms_as_element_x_y_z_spin": ["Ag 0.00 0.00 0.00 0.23", "As -1.44 1.44 -1.45 0.02", "As 1.50 1.41 1.49 0.28", "As -1.41 -1.50 1.50 0.28", "As 1.50 -1.50 -1.41 0.28"]}, "spin_on_all_atoms_by_element": {"HSE06": {"Ag": 0.23, "As": 1.58, "Ga": 0.2}, "DD-PBE0": {"Ag": 0.21, "As": 1.55, "Ga": 0.24}, "r²SCAN": {"Ag": 0.22, "As": 1.57, "Ga": 0.21}, "PBEsol": {"Ag": 0.19, "As": 1.52, "Ga": 0.29}, "PBEsol on the mesh": {"Ag": 0.19, "As": 1.52, "Ga": 0.3}}, "isotopes": {"¹⁰⁷Ag": {"I": "1/2", "γ/2π_MHz/T": -1.731, "natural_abundance_percent": 51.839, "tests_on_radicals": {"with pure d spin": {"all_electron_a_in_HSE06_MHz": 108, "VASP's_error_percent": {"HSE06": 2}}, "with s-like spin": {"all_electron_a_in_HSE06_MHz": -1759, "VASP's_error_percent": {"HSE06": 1, "r²SCAN": 1, "PBEsol": 0}}, "VASP's_error_in_b_in_HSE06_percent": 1}}, "⁷⁵As": {"I": "3/2", "γ/2π_MHz/T": 7.315, "Q_barn": 0.314, "natural_abundance_percent": 100.0, "tests_on_radicals": {"with s-like spin": {"all_electron_a_in_HSE06_MHz": 1127, "VASP's_error_percent": {"HSE06": 2, "r²SCAN": -3, "PBEsol": 3}}, "with pure p spin": {"all_electron_a_in_HSE06_MHz": -25.0, "VASP's_error_percent": {"HSE06": 43, "r²SCAN": 218, "PBEsol": -30}}, "VASP's_error_in_b_in_HSE06_percent": 1}}, "⁶⁹Ga": {"I": "3/2", "γ/2π_MHz/T": 10.248, "Q_barn": 0.171, "natural_abundance_percent": 60.108, "tests_on_radicals": {"with s-like spin": {"all_electron_a_in_HSE06_MHz": 1783, "VASP's_error_percent": {"HSE06": 1, "r²SCAN": -4, "PBEsol": 1}}, "with pure p spin": {"all_electron_a_in_HSE06_MHz": -310, "VASP's_error_percent": {"HSE06": 6, "r²SCAN": 39, "PBEsol": 2}}, "VASP's_error_in_b_in_HSE06_percent": 3}}}, "about_the_shells": "No symmetry was imposed on the runs. The approximate point group has those of the crystal's operations that keep the nearby atoms within 0.07 Å (0.2 Å in a flexible network, if its bonds match), and the main spins and their couplings within 15%, in HSE06 or on a mesh if one was run. Spins and tensors are averaged over it, since the supercell and its k-point often have less symmetry than the defect. Where they split like nuclei by more than that, the group found is too low. A shell is the nuclei of one element that lie about as far from the defect's middle and whose principal values match within about 5% of the largest, by symmetry or by chance. Its values are their mean, and its place, neighbours and axis are those of one of them. Only the defect's own atoms, those with the most spin and the most strongly coupled are given, and none that lies nearly as close to the defect's image in the next cell. The values are for one frozen structure, whose spin can be gathered on fewer atoms than ESR finds. A real centre that hops or tunnels between like distortions shows their average, and one on another of the host's sites may differ.", "approximate_point_group": "C3v", "shells": [{"nucleus": "¹⁰⁷Ag", "count": 1, "role": "the defect's own", "caution": "Some of these results are doubtful; see the notes after them.", "place_Å": "0.00 0.00 0.00", "from_the_nearest_atom_with_the_most_spin_Å": 2.55, "neighbours": "4 As at 2.50 to 2.55 Å", "spin_on_each_atom": {"HSE06": 0.228, "DD-PBE0": 0.209, "r²SCAN": 0.219, "PBEsol": 0.188, "PBEsol on the mesh": 0.187}, "spin_in_its_sphere_in_HSE06": {"s": -0.005, "p": 0.023, "d": 0.123}, "isotropic_a_MHz": {"HSE06": 28.3, "DD-PBE0": 16.9, "r²SCAN": 21.1, "PBEsol": 8.04, "PBEsol on the mesh": 8.2}, "core's_part_of_a_in_HSE06_MHz": 2.95, "axial_b_MHz": {"HSE06": 5.52, "DD-PBE0": 4.71, "r²SCAN": 4.93, "PBEsol": 4.04, "PBEsol on the mesh": 0.96}, "principal_values_in_HSE06_MHz": [39.3, 22.7, 22.7], "axis_of_b_in_HSE06": "0.58 -0.58 0.58", "notes_on_the_results": {"caution": ["Between the one k-point and the mesh, PBEsol differs by over a third in this shell's largest hyperfine coupling, so every method is rough there."]}}, {"nucleus": "⁷⁵As", "count": 3, "role": "the one with the most spin in HSE06", "caution": "Some of these results are doubtful; see the notes after them.", "place_Å": "1.50 -1.50 -1.41", "neighbours": "3 Ga at 2.42 to 2.45 Å and 1 Ag at 2.55 Å", "spin_on_each_atom": {"HSE06": 0.284, "DD-PBE0": 0.234, "r²SCAN": 0.244, "PBEsol": 0.194, "PBEsol on the mesh": 0.164}, "spin_in_its_sphere_in_HSE06": {"s": 0.007, "p": 0.156, "d": 0.001}, "isotropic_a_MHz": {"HSE06": 48.7, "DD-PBE0": 33.0, "r²SCAN": 48.0, "PBEsol": 32.1, "PBEsol on the mesh": 24.1}, "axial_b_MHz": {"HSE06": 47.6, "DD-PBE0": 37.8, "r²SCAN": 40.1, "PBEsol": 30.0, "PBEsol on the mesh": 23.0}, "principal_values_in_HSE06_MHz": [144, 5.77, -3.55], "axis_of_b_in_HSE06": "-0.52 0.52 0.67", "quadrupole_coupling_eQVzz/h_MHz": {"HSE06": 37.7, "DD-PBE0": 18.9, "r²SCAN": 19.3, "PBEsol": 11.5, "PBEsol on the mesh": -22.3}, "η_in_HSE06": 0.46, "notes_on_the_results": {"caution": ["Between the one k-point and the mesh, PBEsol differs by over a third in this shell's quadrupole coupling, so every method is rough there."]}}, {"nucleus": "⁷⁵As", "count": 6, "caution": "Some of these results are doubtful; see the notes after them.", "place_Å": "4.27 -1.44 -4.24", "from_the_nearest_atom_with_the_most_spin_Å": 3.96, "neighbours": "4 Ga at 2.45 to 2.47 Å", "spin_on_each_atom": {"HSE06": 0.046, "DD-PBE0": 0.044, "r²SCAN": 0.044, "PBEsol": 0.042, "PBEsol on the mesh": 0.03}, "spin_in_its_sphere_in_HSE06": {"s": 0.001, "p": 0.027}, "isotropic_a_MHz": {"HSE06": 8.34, "DD-PBE0": 6.38, "r²SCAN": 11.3, "PBEsol": 7.56, "PBEsol on the mesh": 5.8}, "axial_b_MHz": {"HSE06": 9.14, "DD-PBE0": 8.57, "r²SCAN": 8.72, "PBEsol": 7.8, "PBEsol on the mesh": 5.33}, "principal_values_in_HSE06_MHz": [26.6, -1.05, -0.55], "axis_of_b_in_HSE06": "-0.64 0.34 0.69", "quadrupole_coupling_eQVzz/h_MHz": {"HSE06": 11.0, "DD-PBE0": 7.91, "r²SCAN": 7.82, "PBEsol": 5.04, "PBEsol on the mesh": 2.06}, "η_in_HSE06": 0.86, "notes_on_the_results": {"caution": ["Between the one k-point and the mesh, PBEsol differs by over a third in this shell's quadrupole coupling, so every method is rough there."]}}, {"nucleus": "⁷⁵As", "count": 1, "caution": "Some of these results are doubtful; see the notes after them.", "place_Å": "-1.44 1.44 -1.45", "from_the_nearest_atom_with_the_most_spin_Å": 4.16, "neighbours": "3 Ga at 2.41 to 2.42 Å and 1 Ag at 2.50 Å", "spin_on_each_atom": {"HSE06": 0.024, "DD-PBE0": 0.028, "r²SCAN": 0.025, "PBEsol": 0.03, "PBEsol on the mesh": 0.107}, "spin_in_its_sphere_in_HSE06": {"s": -0.001, "p": 0.013, "d": 0.002}, "isotropic_a_MHz": {"HSE06": -15.6, "DD-PBE0": -11.3, "r²SCAN": -7.39, "PBEsol": -7.17, "PBEsol on the mesh": 13.6}, "axial_b_MHz": {"HSE06": -3.51, "DD-PBE0": -3.48, "r²SCAN": -3.6, "PBEsol": -3.29, "PBEsol on the mesh": 13.0}, "principal_values_in_HSE06_MHz": [-22.6, -12.1, -12.1], "axis_of_b_in_HSE06": "0.58 -0.58 0.58", "quadrupole_coupling_eQVzz/h_MHz": {"HSE06": -85.3, "DD-PBE0": -79.6, "r²SCAN": -82.2, "PBEsol": -72.1, "PBEsol on the mesh": -40.4}, "η_in_HSE06": 0.0, "notes_on_the_results": {"caution": ["Between the one k-point and the mesh, PBEsol differs by over a third in this shell's largest hyperfine coupling and quadrupole coupling, so every method is rough there."]}}, {"nucleus": "⁶⁹Ga", "count": 3, "caution": "Some of these results are doubtful; see the notes after them.", "place_Å": "2.88 -2.88 0.02", "from_the_nearest_atom_with_the_most_spin_Å": 2.42, "neighbours": "4 As at 2.42 to 2.46 Å", "spin_on_each_atom": {"HSE06": 0.001, "DD-PBE0": 0.003, "r²SCAN": 0.001, "PBEsol": 0.004, "PBEsol on the mesh": 0.011}, "spin_in_its_sphere_in_HSE06": {"s": -0.003, "p": -0.004, "d": 0.006}, "isotropic_a_MHz": {"HSE06": -21.4, "DD-PBE0": -15.8, "r²SCAN": -15.6, "PBEsol": -11.2, "PBEsol on the mesh": -6.65}, "axial_b_MHz": {"HSE06": -0.52, "DD-PBE0": -0.47, "r²SCAN": -0.56, "PBEsol": -0.41, "PBEsol on the mesh": -0.55}, "principal_values_in_HSE06_MHz": [-22.5, -21.2, -20.6], "axis_of_b_in_HSE06": "0.15 -0.15 0.98", "notes_on_the_results": {"caution": ["Between the one k-point and the mesh, PBEsol differs by over a third in this shell's largest hyperfine coupling, so every method is rough there."]}}, {"nucleus": "⁶⁹Ga", "count": 6, "place_Å": "2.85 2.81 0.01", "from_the_nearest_atom_with_the_most_spin_Å": 2.44, "neighbours": "4 As at 2.44 to 2.47 Å", "spin_on_each_atom": {"HSE06": 0.015, "DD-PBE0": 0.016, "r²SCAN": 0.014, "PBEsol": 0.017, "PBEsol on the mesh": 0.013}, "spin_in_its_sphere_in_HSE06": {"s": -0.002, "p": 0.008, "d": 0.008}, "isotropic_a_MHz": {"HSE06": -16.7, "DD-PBE0": -10.2, "r²SCAN": -9.54, "PBEsol": -3.32, "PBEsol on the mesh": -3.23}, "axial_b_MHz": {"HSE06": 2.68, "DD-PBE0": 2.44, "r²SCAN": 2.37, "PBEsol": 2.18, "PBEsol on the mesh": 1.55}, "principal_values_in_HSE06_MHz": [-19.8, -18.9, -11.3], "axis_of_b_in_HSE06": "0.65 0.61 -0.46"}, {"nucleus": "⁷⁵As", "count": 3, "place_Å": "4.29 1.40 4.29", "from_the_nearest_atom_with_the_most_spin_Å": 3.95, "neighbours": "4 Ga at 2.45 Å", "spin_on_each_atom": {"HSE06": 0.026, "DD-PBE0": 0.026, "r²SCAN": 0.026, "PBEsol": 0.024, "PBEsol on the mesh": 0.028}, "spin_in_its_sphere_in_HSE06": {"s": 0.001, "p": 0.016}, "isotropic_a_MHz": {"HSE06": 4.42, "DD-PBE0": 3.36, "r²SCAN": 6.13, "PBEsol": 3.95, "PBEsol on the mesh": 3.78}, "axial_b_MHz": {"HSE06": 5.33, "DD-PBE0": 5.05, "r²SCAN": 5.16, "PBEsol": 4.6, "PBEsol on the mesh": 4.95}, "principal_values_in_HSE06_MHz": [15.1, -1.09, -0.72], "axis_of_b_in_HSE06": "0.60 0.53 0.60", "quadrupole_coupling_eQVzz/h_MHz": {"PBEsol": -2.42, "PBEsol on the mesh": -0.14}, "η_in_HSE06": 0.37}, {"nucleus": "⁶⁹Ga", "count": 3, "place_Å": "2.85 5.65 2.84", "from_the_nearest_atom_with_the_most_spin_Å": 4.65, "neighbours": "4 As at 2.45 to 2.46 Å", "spin_on_each_atom": {"HSE06": -0.001, "DD-PBE0": 0.0, "r²SCAN": -0.001, "PBEsol": 0.001, "PBEsol on the mesh": 0.001}, "spin_in_its_sphere_in_HSE06": {"s": -0.001, "p": -0.002, "d": 0.002}, "isotropic_a_MHz": {"HSE06": -7.11, "DD-PBE0": -6.14, "r²SCAN": -6.24, "PBEsol": -4.94, "PBEsol on the mesh": -3.86}, "axial_b_MHz": {"HSE06": 0.17, "DD-PBE0": 0.21, "r²SCAN": 0.23, "PBEsol": 0.24, "PBEsol on the mesh": 0.16}, "principal_values_in_HSE06_MHz": [-7.43, -7.12, -6.77]}], "agreement_between_methods": {"about": "Each is against HSE06. The overlap is 1 − Σ|s − s′|/Σ(|s| + |s′|) over all atoms, and is 1 where their spins are the same. The counts and the mean are over the shells above that have a principal value of 5 MHz or more in HSE06, and the mean is of the changes' sizes, in the principal value whose axis lies nearest to that of HSE06's largest.", "DD-PBE0": {"overlap_of_the_atoms'_spins": 0.91, "shells_with_the_same_sign_of_a": "8 of 8", "same_strongest_shell": true, "mean_change_in_the_largest_principal_value_percent": 22}, "r²SCAN": {"overlap_of_the_atoms'_spins": 0.93, "shells_with_the_same_sign_of_a": "8 of 8", "same_strongest_shell": true, "mean_change_in_the_largest_principal_value_percent": 20}, "PBEsol": {"overlap_of_the_atoms'_spins": 0.83, "shells_with_the_same_sign_of_a": "8 of 8", "same_strongest_shell": true, "mean_change_in_the_largest_principal_value_percent": 39}}, "host_crystal": {"space_group": "F-43m", "primitive_cell_Å": ["2.8340 -2.8341 0.0000", "-2.8340 0.0000 -2.8340", "2.8340 2.8341 0.0000"], "supercell_matrix": [[3, 6, 3], [3, 0, 3], [3, 0, -3]], "nearest_image_Å": 17}, "run_times": ["a rough start in PBEsol or PBEsol+U, an HSE06 relaxation, and the couplings in HSE06 and then in the three other methods, and in PBEsol on a mesh, in VASP (216 atoms): 19,991 s on 32 vCPUs (AMD EPYC)."]}